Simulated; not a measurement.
{"formula": "Y2MgS4", "space_group": "Pnma", "property": "band gap", "method": {"name": "HSE06, without phonons or spin–orbit coupling, but for the values that name the coupling", "program": "dft", "known_error": "In our tests on 150 semiconductors to which it gave 1 to 4 eV, HSE06 missed the measured gap by 0.3 eV on average, and was up to about 1 eV too narrow in ionic ones."}, "caution": "The crystal's structure or ground state is in some doubt; see the notes after the results.", "structure": {"cell": {"a": 13.47, "b": 7.884, "c": 6.515}, "sites": [["Y", "4a", 0, 0, 0], ["Y", "4c", 0.2312, 0.25, 0.4924], ["Mg", "4c", 0.404, 0.25, 0.9204], ["S", "4c", 0.0692, 0.25, 0.7439], ["S", "4c", 0.4096, 0.25, 0.2864], ["S", "8d", 0.1701, 0.5099, 0.237]], "relaxed_in": "r²SCAN", "starting_structure": "a calculated one from the Materials Project"}, "values": {"band_gap_eV": 3.51, "gap_type": "direct", "valence_top_at": "Γ", "conduction_bottom_at": "Γ", "least_direct_gap_eV": 3.51, "band_gap_with_spin_orbit_eV": 3.49}, "measured": ["Measured on MgY2S4 (monoclinic): band gap 2.38 eV.", "Measured on MgY2S4 (phase not stated): band gap 2.38 eV (monoclinic)."], "ground_state": {"method": "r²SCAN", "program": "dft", "energy_above_hull_meV_per_atom": 23, "band_gap_eV": 2.92, "magnetic_order": "none"}, "notes_on_the_results": {"notes": ["The gap with spin–orbit coupling is HSE06's, less the 0.02 eV that the coupling takes from the gap in r²SCAN on this structure.", "The remaining notes are on the crystal's structure and ground state.", "Another structure of this formula, one from the Materials Project in space group Fd-3m, lies 12 meV per atom below the crystal."]}, "run_times": {"this_property": ["HSE06 single point with band energies (28 atoms, 18 k-points, bands at 6 k-points): 31 s on 32 vCPUs (AMD EPYC).", "r²SCAN+SOC single point with band energies (28 atoms, 18 k-points, with a search for the band edges over many further k-points): 33 s on 16 vCPUs (AMD EPYC).", "Together these used 25 vCPU-minutes.", "Of these, the runs added for a study of the band edges with spin–orbit coupling (methods run: r²SCAN+SOC) used 8.8 vCPU-minutes.", "A calculation may also rest on runs that weren't added for it."]}}